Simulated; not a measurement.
{"formula": "C26H24Br2CuN4O8", "space_group": "P-1", "property": "relaxed structure and formation energy", "method": {"name": "r²SCAN+rVV10", "program": "dft", "known_error": "On molecular and organic crystals with hydrogen in our tests, none with a Hubbard U, it put 14 formation energies 0.1 eV per atom below their measured enthalpies, and made volumes 5% too small, on average. Its competing phases and elements may have used any of our builds. Put on one zero, their energies agreed within 0.13 meV per atom in nine of ten, but about one magnetic run in fifty ended in another state."}, "notes": ["The hull is built from a list of measured and predicted phases of these elements, in the same method. Most of those were relaxed by a learned potential and then loosely by DFT, which in a few left the potential's cell as it was.", "In our tests the cohesive energies of 22 transition metals missed by 0.4 eV per atom on average, and a compound carries its elements' errors in proportion.", "The formation energy leaves out zero-point energy, which matters with so much hydrogen, and in our tests those of compounds rich in N–H bonds lay 0.06 to 0.19 eV per atom below their measured enthalpies.", "The cohesive energy is relative to free atoms, and not to free molecules.", "An organic compound can lie far above the hull and still keep, since its bonds change only over high barriers.", "The groups are judged by their atoms' distances, and leave out bonds to metals.", "A label such as N1 counts that element's sites, in the structure's order.", "The formation energy is relative to N₂ molecules, H₂ molecules, fcc Cu, graphite, O₂ molecules and solid Br₂.", "Our list of phases has no other structure of this formula, so none was compared.", "r²SCAN binds monovalent Cu in oxides too weakly against divalent Cu and the metal, by about 0.1 eV for each Cu atom in our test against measurement. So it makes Cu₂O unstable against CuO and Cu, though the real one is stable.", "Without a U, the gap in r²SCAN+rVV10 of a compound with moments on an open d shell can be several times too narrow.", "r²SCAN+rVV10 can choose the wrong magnetic order, or give one to a crystal that really has none."], "caution": "Some of these results are doubtful; see the notes after them.", "values": {"formation_energy_eV_per_atom": -0.293, "energy_above_hull_meV_per_atom": 226, "cohesive_energy_eV_per_atom": 4.99, "band_gap_eV": 1.86, "gap_is_direct": true, "least_direct_gap_eV": 1.86, "density_g_per_cm3": 1.85, "volume_Å3_per_atom": 10.27, "magnetic_order": "ferromagnetic", "kind_of_order_is_decided_in_this_method": false, "net_moment_μB_per_formula_unit": 1.0, "covalent_groups_of_non_metals_per_formula_unit": {"C6H6N2O": 2, "C7H4BrO2": 2, "H2O": 2}, "dimensions_of_bonding": 0, "is_polar": false, "nearest_neighbours_Å": {"H–O": 0.97, "N–H": 1.02, "H–C": 1.08, "C–O": 1.25, "N–C": 1.33, "C–C": 1.39, "C–Br": 1.9, "N–Cu": 1.98}, "neighbours": {"N1": "2 C at 1.33 and 1.34 Å (120° apart) and 1 Cu at 1.98 Å", "N2": "2 H at 1.02 Å (116° apart) and 1 C at 1.33 Å", "H1, H2, H3, H4, H5, H6, H10 and H12": "1 C at 1.08 to 1.09 Å", "H7 and H11": "1 N at 1.02 Å, facing 1 O at 1.85 to 1.89 Å (N–H···O 149 to 166°)", "H8": "1 O at 0.98 Å, facing 1 O at 1.73 Å (O–H···O 169°)", "H9": "1 O at 0.97 Å, facing 1 O at 1.94 Å (O–H···O 162°)", "Cu": "2 N at 1.98 Å and 4 O (2 at 1.99 and 2 at 2.44 Å) [CuN₂O₄ octahedron, uneven bonds, angles 85 to 95°]", "C1, C3, C5, C9, C11 and C13": "1 H at 1.08 to 1.09 Å and 2 C at 1.39 to 1.40 Å (C–C–C 119 to 121°)", "C2": "2 O at 1.26 and 1.27 Å (125° apart) and 1 C at 1.49 Å", "C4 and C6": "1 H at 1.08 Å, 1 N at 1.33 to 1.34 Å and 1 C at 1.39 Å (N–C–C 122°)", "C7 and C8": "3 C at 1.39 to 1.49 Å", "C10": "1 O at 1.25 Å, 1 N at 1.33 Å (O–C–N 122°) and 1 C at 1.49 Å", "C12": "2 C at 1.39 Å (122° apart) and 1 Br at 1.90 Å", "O1": "1 C at 1.27 Å and 1 Cu at 1.99 Å (C–O–Cu 124°)", "O2 and O4": "1 C at 1.25 to 1.26 Å", "O3": "2 H at 0.97 and 0.98 Å (105° apart) and 1 Cu at 2.44 Å", "Br": "1 C at 1.90 Å"}, "lowest_mixture_of_other_formulas": [{"formula": "C", "share_of_atoms": 0.377}, {"formula": "(NH4)4(CO3)(HCO3)2·H2O", "space_group": "Fmm2", "share_of_atoms": 0.285, "formation_energy_eV_per_atom": -0.915, "structure_is_from": "the Materials Project"}, {"formula": "NH4Br", "space_group": "P-43m", "share_of_atoms": 0.185, "formation_energy_eV_per_atom": -0.6, "structure_is_from": "the Materials Project"}, {"formula": "H2O", "space_group": "R-3", "share_of_atoms": 0.139, "formation_energy_eV_per_atom": -1.067, "structure_is_from": "the Materials Project"}, {"formula": "Cu", "share_of_atoms": 0.015}], "energy_above_that_mixture_meV_per_atom": 226}, "structure": {"cell": {"a": 7.688, "b": 9.533, "c": 9.8, "alpha": 75.01, "beta": 74.37, "gamma": 84.12}, "sites": [["N", "2i", 0.0005, 0.0818, 0.7925], ["N", "2i", 0.3391, 0.8528, 0.5671], ["H", "2i", 0.0101, 0.7573, 0.6081], ["H", "2i", 0.0654, 0.4978, 0.8067], ["H", "2i", 0.1285, 0.6387, 0.2765], ["H", "2i", 0.256, 0.2725, 0.4774], ["H", "2i", 0.2536, 0.164, 0.7402], ["H", "2i", 0.2542, 0.9927, 0.1704], ["H", "2i", 0.2444, 0.7932, 0.6493], ["H", "2i", 0.2629, 0.8381, 0.9053], ["H", "2i", 0.405, 0.9571, 0.854], ["H", "2i", 0.3916, 0.2278, 0.0558], ["H", "2i", 0.436, 0.8944, 0.5979], ["H", "2i", 0.4161, 0.6389, 0.8571], ["Cu", "1a", 0, 0, 0], ["C", "2i", 0.0093, 0.8027, 0.4949], ["C", "2i", 0.0294, 0.263, 0.0869], ["C", "2i", 0.0769, 0.4721, 0.1818], ["C", "2i", 0.1408, 0.1547, 0.697], ["C", "2i", 0.1404, 0.2145, 0.5522], ["C", "2i", 0.144, 0.9346, 0.2521], ["C", "2i", 0.1502, 0.3549, 0.1213], ["C", "2i", 0.1547, 0.8789, 0.3955], ["C", "2i", 0.1842, 0.5482, 0.2292], ["C", "2i", 0.3194, 0.9114, 0.4331], ["C", "2i", 0.3332, 0.3165, 0.1055], ["C", "2i", 0.3645, 0.5041, 0.217], ["C", "2i", 0.4417, 0.3902, 0.1545], ["O", "2i", 0.1042, 0.1817, 0.0015], ["O", "2i", 0.1363, 0.7328, 0.851], ["O", "2i", 0.3133, 0.9105, 0.9384], ["O", "2i", 0.4318, 0.9945, 0.3397], ["Br", "2i", 0.4896, 0.3983, 0.7106]], "relaxed_in": "r²SCAN+rVV10", "before_relaxation": {"source": "a measured one from the Crystallography Open Database", "space_group": "P-1", "cell": {"a": 7.707, "b": 9.754, "c": 9.847, "alpha": 76.27, "beta": 74.24, "gamma": 85.02}, "sites": [["N", "2i", 0.0003, 0.0849, 0.7928], ["N", "2i", 0.333, 0.8572, 0.5661], ["H", "2i", 0.0101, 0.7612, 0.5877], ["H", "2i", 0.0442, 0.5057, 0.8117], ["H", "2i", 0.1375, 0.6251, 0.2644], ["H", "2i", 0.2382, 0.2703, 0.4928], ["H", "2i", 0.2407, 0.1721, 0.7325], ["H", "2i", 0.2405, 0.9849, 0.1859], ["H", "2i", 0.251, 0.811, 0.634], ["H", "2i", 0.271, 0.854, 0.902], ["H", "2i", 0.383, 0.958, 0.871], ["H", "2i", 0.3837, 0.2384, 0.0663], ["H", "2i", 0.417, 0.89, 0.594], ["H", "2i", 0.4362, 0.6362, 0.851], ["Cu", "1a", 0, 0, 0], ["C", "2i", 0.0077, 0.8008, 0.4903], ["C", "2i", 0.0294, 0.2585, 0.0904], ["C", "2i", 0.0789, 0.4675, 0.1809], ["C", "2i", 0.1393, 0.1592, 0.6998], ["C", "2i", 0.1386, 0.2178, 0.557], ["C", "2i", 0.1421, 0.9329, 0.2527], ["C", "2i", 0.1508, 0.3509, 0.124], ["C", "2i", 0.1524, 0.8779, 0.3948], ["C", "2i", 0.186, 0.5448, 0.2267], ["C", "2i", 0.3162, 0.912, 0.4325], ["C", "2i", 0.3328, 0.3151, 0.1094], ["C", "2i", 0.3644, 0.5032, 0.2167], ["C", "2i", 0.4403, 0.3898, 0.157], ["O", "2i", 0.1042, 0.1746, 0.0091], ["O", "2i", 0.1351, 0.7348, 0.8508], ["O", "2i", 0.3099, 0.9162, 0.9362], ["O", "2i", 0.4297, 0.9915, 0.3413], ["Br", "2i", 0.492, 0.3983, 0.7111]]}}, "measured": ["Measured at 100 K: a = 7.707 Å, b = 9.754 Å, c = 9.847 Å, α = 76.27°, β = 74.24° and γ = 85.02° (Acta Crystallographica E, 2011; COD 2230878). The relaxed volume is 3.5% smaller. In the measured cell, the relaxed fractional coordinates put every atom but H within 0.09 Å of its measured place, and every H within 0.21 Å. A measured place of H is often rough, above all where it was found with X-rays, which hardly see H and put it too near the atom that it is bonded to."], "notes_on_the_results": {"notes": ["DFT reaches this structure both by itself and after a learned potential has taken the relaxation's first steps. No distortion of lower symmetry was looked for, except any that an order of spins or orbitals brings, so the crystal may be unstable against one.", "The strongest bonds, judged by their lengths, form separate CuC₂₆O₈N₄H₂₄Br₂ groups, and the shortest contact between those is H–O at 1.85 Å. Between atoms other than H it is N–O at 2.80 Å.", "The magnetic order is undecided, since the lowest states are too close to rank with confidence. The spins lie 7.7 Å or more apart and hardly couple, so they would be paramagnetic at all but the lowest temperatures.", "The band gap is direct, at the zone-boundary point k = (0, 0.5, 0.5). Both edges of the gap belong to the minority spin. The valence bands are as high at Γ, to within 0.01 eV. Here k is in the reciprocal axes of the conventional cell."]}, "run_times": {"relaxation_and_ground_state": ["The learned potential PET-MAD, first guess at the structure, which DFT may not use (65 atoms): 26 s on 4 vCPUs (Intel Xeon).", "r²SCAN+rVV10 single point, 16 runs: from 7 s (65 atoms, 12 k-points, light settings) to 42 s (130 atoms, 6 k-points, spin-polarised, light settings) on 16 vCPUs, summing to 5.0 min.", "r²SCAN+rVV10 relaxation, 6 runs (spin-polarised): from 52 s (65 atoms, 18 k-points, 2 steps) to 2.0 min (65 atoms, 72 k-points, 2 steps) on 16 vCPUs (Intel Xeon), summing to 9.3 min.", "r²SCAN+rVV10 single point with band energies, 2 runs (65 atoms, 72 k-points, spin-polarised): 2.2 min (bands at 39 k-points) and 3.2 min (bands at 77 k-points) on 16 vCPUs (Intel Xeon).", "Together these used 5.3 vCPU-hours."]}}